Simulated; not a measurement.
{"formula": "LaMg3P3", "space_group": "R-3", "property": "refractive index and optical absorption", "method": {"name": "r²SCAN by independent particles, moved to HSE06's gap, without excitons, local fields, phonons or spin–orbit coupling", "program": "dft", "known_error": "In our tests on 54 crystals with direct gaps over 1.2 eV, it missed the refractive index measured below the gap by 3% on average, while Abbe numbers were about a quarter too high, and absorption near the edge was often only half the measured."}, "notes": ["r²SCAN misplaces the f levels of La, so the transitions from or to them are unreliable.", "The onsets share the error of HSE06's gap. In our tests on 150 semiconductors to which it gave 1 to 4 eV, HSE06 missed the measured gap by 0.3 eV on average, and was up to about 1 eV too narrow in ionic ones.", "Coordinates of k are in the reciprocal axes of the conventional cell.", "The remaining notes are on the crystal's structure and ground state.", "The gap in r²SCAN is typically 20 to 30% too narrow, by our tests."], "caution": "The crystal's structure or ground state is in some doubt; see the notes after the results.", "values": {"refractive_index_at_long_wavelengths": 2.83, "electronic_permittivity": 7.98, "refractive_index_at_589_nm": 3.32, "refractive_index_at_589_nm_by_polarisation": {"across c": 3.22, "along c": 3.52}, "birefringence_at_long_wavelengths": 0.113, "birefringence_at_589_nm": 0.297, "abbe_number": null, "onset_of_direct_absorption_at_1_per_μm_eV": 2.31, "onset_above_band_gap_eV": 0.5, "onset_of_direct_absorption_at_10_per_μm_eV": 2.52, "direct_absorption_at_589_nm_per_μm": 0, "efficiency_of_an_ideal_solar_cell_0.5_μm_thick_by_direct_absorption_percent": 12.2}, "structure": {"cell": {"a": 7.425, "c": 21.057}, "sites": [["La", "6c", 0, 0, 0.167], ["Mg", "18f", 0.008, 0.3148, 0.621], ["P", "18f", 0.0047, 0.3548, 0.413]], "relaxed_in": "r²SCAN", "starting_structure": "a calculated one from the Alexandria database"}, "ground_state": {"method": "r²SCAN", "program": "dft", "energy_above_hull_meV_per_atom": 38, "magnetic_order": "none"}, "notes_on_the_results": {"notes": ["Every transition is moved up by 0.31 eV, which makes the least direct gap 2.27 eV, as in HSE06. The band gap in HSE06 is 1.81 eV, and without phonons nothing is absorbed between the two.", "The transition across r²SCAN's least direct gap, at a point near k = (0.46, −0.45, 0.23), is weak: its Kane energy 2|p|²/m is 0.07 eV, as a mean over polarisations (0.04 across c and 0.15 along c). The first transition at that point whose mean Kane energy is 1 eV or more lies 0.70 eV higher.", "Some polarisation reaches 1 per μm at 2.29 eV, and at 2.39 eV all of them do, a spread of 0.10 eV. By axis, it is first reached at 2.39 eV across c and 2.29 eV along c.", "Up to 9 eV, the mean ε₂, smoothed by 0.1 eV, has peaks of 10 at 3.6 eV and 11 at 4.8 eV.", "The mean index rises by 0.6799 from 656 to 486 nm, for an Abbe number of 3.4, which doesn't count, since the crystal absorbs at or near those wavelengths.", "Sunlight (AM1.5G) offers 19.4 mA/cm² above the band gap of 1.81 eV, of which a film 500 nm thick on a mirror, with no reflection at its front, absorbs 8.9 by direct transitions. With only the radiative loss of a perfect absorber with that gap, a film's efficiency would be 12.2%. With so indirect a gap a real film also absorbs with a phonon's help, as silicon does, and could be far more efficient.", "The remaining notes are on the crystal's structure and ground state.", "Another structure of this formula, one built by analogy with a form of LaZn₃P₃, in space group P6_3/mmc, lies 19 meV per atom below the crystal."]}, "run_times": {"this_property": ["HSE06 single point with band energies (14 atoms, 3×3×3 k-mesh, bands at 5 k-points): 14 s on 16 vCPUs (AMD EPYC).", "r²SCAN single point with independent-particle optics (14 atoms, 4×4×4 k-mesh, 142 bands, k·p interpolation between the k-points): 72 s on 4 vCPUs (AMD EPYC).", "r²SCAN single point with independent-particle optics (14 atoms, 4×4×4 k-mesh, 1 k-point for the optics, 49 empty bands): 16 s on 4 vCPUs (AMD EPYC).", "Together these used 9.6 vCPU-minutes."]}}